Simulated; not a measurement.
{"formula": "Mn3Ta2O8", "space_group": "I4_1/a", "property": "the band gap in the modified Becke–Johnson potential, a semilocal stand-in for a hybrid", "method": {"name": "the mBJ potential, starting from the crystal as relaxed in r²SCAN+U (U = 1.7 eV on Mn)", "program": "VASP 6.6.1", "run_in": "mBJ", "in_general": "Tran and Blaha's potential (2009) is made for gaps. It is self-consistent on the ground state's structure and magnetic order, without spin–orbit coupling. In our tests against measured gaps, it erred by 0.2 eV without bias for 29 common s–p semiconductors, where r²SCAN was 0.55 too low. mBJ averaged 0.7 too low for wide-gap insulators, 0.4 for empty d shells and 1.3 for copper(I). Open d shells can be far off. VASP gives the potential and its levels, and our own scripts find the band edges.", "caveats": ["The authors of mBJ fitted its two parameters to the measured band gaps of 23 solids, and this crystal may have been among them."]}, "structure": {"origin_choice": 2, "cell": {"a": 11.274, "c": 9.83}, "sites": [["Mn", "4a", 0, 0.25, 0.125], ["Mn", "4b", 0, 0.25, 0.625], ["Mn", "16f", 0.1156, 0.0443, 0.4065], ["Ta", "16f", 0.0762, 0.0549, 0.8705], ["O", "16f", 0.0374, 0.3968, 0.0194], ["O", "16f", 0.0504, 0.3785, 0.466], ["O", "16f", 0.062, 0.4472, 0.7534], ["O", "16f", 0.1777, 0.4609, 0.2454]], "relaxed_in": "r²SCAN+U (U = 1.7 eV on Mn)", "starting_structure": "a measured one from the Crystallography Open Database"}, "values": {"band_gap_in_mBJ_in_eV": 2.82, "excess_of_the_least_direct_gap_over_the_band_gap_in_mBJ_in_eV": 0.01}, "notes_on_the_results": {"notes": ["Band gap in mBJ, by VASP, on the structure and in the magnetic order that r²SCAN+U gave: 2.82 eV, indirect, from the zone-boundary point k = (0.5, 0.5, 0.5) to a point near k = (0.26, 0.26, 0). The least direct gap is 2.83 eV, at the zone-boundary point k = (0.5, 0.5, 0). Here k is in the reciprocal axes of the conventional cell.", "The potential's strength c, which follows from the cell's mean of |∇ρ|/ρ, is 1.41. Becke and Johnson's own potential has c = 1.", "Band gap in r²SCAN+U itself, by our DFT code in the ground state: 2.91 eV, indirect, from the zone-boundary point k = (0.5, 0.5, 0.5) to Γ.", "Moments within atomic spheres in mBJ: Mn 4.06 to 4.39 μB (r²SCAN+U has 3.96 to 4.30)."]}, "run_times": {"this_calculation": ["VASP, mBJ ground state and band-edge search, including its r²SCAN start (52 atoms, 3×3×3 k-mesh, spin-polarised): 4.4 h on 16 vCPUs (Intel Xeon)."]}}